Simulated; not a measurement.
{"subject": "A step of wet etching: the Zn–O bond of Zn(OH)(H₂O)₂–OSn(OH)₃, attacked in water by HF with H₃O⁺, with 3 further water molecules", "context": "The cluster is a free molecule that stands for one site of an oxide of In, Ga, Zn or Sn, such as IGZO or ITO, with no lattice to hold it. A metal starts with at most four neighbours here, fewer than it has in many solids, and so may react far more easily than its film. Its levels include its uptake of water, which is taken to be fast, so they aren't like for like with a nonmetal's. It can take up only the case's own few waters, which it shares with any second metal, so it may still have too few. The etchant is met in acidified HF. Clusters and etchants are crossed systematically, so this needn't be a workable etch, and one step's rate isn't a film's etch rate.", "cluster_smiles": "[OH][Sn]([OH])([OH])[O:2][Zn:1]([OH])(<-[OH2])<-[OH2]", "etchant_smiles": "[FH:3].[OH3+]", "numbered_atoms": "1 is the centre, 2 leaves it, and 3 or an atom like it attacks. Protons on N, O, S and halogens are free to move, so the names are of the starting forms.", "total_charge": 1, "method": {"search": "A learned potential (OrbMol-v2), with a correction for the solvent that we fitted to DFT, searched at random for the complexes, intermediates and saddles, with protons passing directly or by way of the other molecules. It kept only paths on which the named etchant breaks the named bond, though a water may bind the centre too, and which leave the cluster's other bonds whole. So an attack by another of the molecules, on another bond or on a capping group may be faster. It also left out structures with a further bridge to a metal, which can be much lower. Most of that search ran on a quicker network that we taught to copy the potential, which then refined the lowest. A second search tried more of the waters on each metal, and other ways of sharing them and their protons, at the minima and saddles of the likelier paths, and a third did so again at those that then seemed to decide the barrier. DFT converged those that seemed clearly lower, and ωB97M-V chose among them. B3LYP-D4 binds each of a metal's ligands about 10 kJ/mol more weakly than ωB97M-V. That, and its liking for H₃O⁺, were then allowed for in choosing those forms, the paths and the side wells. All structures are closed shells, so no path by way of radicals, or of the solid's own electrons and holes, was searched.", "structures_and_vibrations": "B3LYP-D4 in PySCF, in a C-PCM continuum of water with SMD's radii (but at least 2 Å for metals), then converged the lowest candidates, followed each saddle downhill to both its ends by relaxations in short steps, and gave the vibrations, by differences of its forces. Its basis is def2-SVP on H to F, and def2-TZVP on heavier atoms without the main groups' f functions, with diffuse functions on N, chalcogens and halogens. Every structure, vibration and energy here is from DFT or beyond. ", "energies": "Final energies are single points by PySCF, in the def2-TZVPD basis with density fitting, in SMD's continuum of water at 25 °C, with SMD18's radii for Br and I and at least 2 Å for each metal. Elements past Kr have def2's scalar-relativistic core potentials, and there is no other relativity, no spin–orbit coupling and no counterpoise correction. The second continuum is C-PCM, with 1.2 times the van der Waals radii (1.32 Å for H, and at least 2.4 Å for metals) and no surface tensions. The values in a vacuum are on the same structures. There most ions with two or more negative charges don't bind their last electrons, which only the basis holds in. CCSD(T) is a composite estimate of its basis limit in a vacuum, with ωB97M-V's solvation energy added: Hartree–Fock in quadruple zeta, MP2's correlation extrapolated from triple and quadruple zeta (both by PySCF), and Psi4's DLPNO-CCSD(T) less its local MP2 in triple zeta, with its normal cut-offs, but for a tight one on pairs and looser ones on triples. The bases are jun-cc-pV(n+d)Z for H, B to F and Al to Cl, cc-pwCVnZ for the d block, and aug-cc-pwCVnZ less its highest diffuse shell for the heavier p block, with core potentials from Cu on. The d block's outer cores and the heavier p block's d shells are correlated, and other cores are frozen. On 14 small reactions of ours, the local approximation was 0.014 eV (0.6% of their mean size) from canonical CCSD(T) on average, and at most 0.04 eV (3%), and bound every complex a little too weakly.", "charges_and_bond_orders": "Charges, Wiberg's bond orders (both in intrinsic atomic orbitals) and frontier levels are ωB97M-V's in SMD. Atoms are numbered by their lines in that point's own structure, and angles are in degrees.", "free_energies": "A free energy adds to each method's energy the zero-point and thermal terms of a rigid rotor and harmonic oscillator, with Grimme's free-rotor entropy for soft modes, at 1 mol/L. Each state is the lowest arrangement that was found for it, with no symmetry number or entropy of conformers, so values are for one bond. Changes of conformer and of hydrogen bonds, the moves of protons away from an intermediate's centre or within the reactants' and products' complexes, and a metal's uptake of water are all taken to be fast.", "barriers_and_rates": "The barrier is the largest rise in free energy along the path, from the separate reactants, their complex, or any intermediate that is reached before that rise's top. B3LYP-D4, with estimated thermal terms, judges which minima off the path are so reached. But where such a minimum seemed deep enough to raise the barrier, and its way in lay within about 30 kJ/mol of that top, ωB97M-V at 25 °C settles it for all methods. Every method's barrier is along the path that is lowest by ωB97M-V, which needn't be its own lowest. Rates are Eyring's, with no tunnelling or recrossing. The continuum is that of pure water at 25 °C at every temperature, which is a rough stand-in for a hot or concentrated bath, and its own entropy is counted in the energy. Bringing molecules together costs a gas's entropy here, so a barrier from the separate reactants probably grows too fast with temperature, by roughly 15 kJ/mol in 100 K, and these rates give no reliable activation energy."}, "known_errors": "These calculations missed their check against measurements, in every method. On 31 measured rates of molecules in water, ωB97M-V's barriers are 13 kJ/mol (17%) off on average, which is over a hundredfold in rate. It orders 49 of 53 clearly different pairs of molecules' rates rightly, but its differences are about as far off as the measured ones are large. Against 19 etch rates of Si, Ge and their compounds, each taken as one site's barrier, it's 27 kJ/mol (30%) off, and orders only 16 of 21 clear pairs rightly, so it doesn't predict selectivities. Its 22 activation energies are 30 kJ/mol (51%) too low on average. No molecule tested an oxidation, fluoride's attack on Si, or any bond of Si or Ge but Si–O, and nothing tested HfO₂, ZrO₂, a low-k film or any III–V compound but AlN. For metals, ωB97M-V's barriers are 15 kJ/mol (29%) too low on average for eight exchanges on dissolved Al and Ga. Against nine etch rates of metals' oxides they are 44 (54%) too low, and order only 8 of 14 clear pairs rightly. In our own tests, three new searches in place of the one, with an earlier and less thorough way of following them up, moved 102 barriers by 4 kJ/mol (6%) on average, 13 of them by over 10, and by at most 26. Converging and vibrating the structures again in a triple-zeta basis on every atom moved 21 smaller cases' barriers by 1.2 kJ/mol (1.4%) on average, and by at most 4. The forces leave out the grid's response. Adding it, on a finer grid, moved 34 structures' free energies by 0.3 kJ/mol on average (0.4% of a typical barrier), and by at most 3.", "separate_reactants": {"about": "The zero of every level is the cluster alone at 1 mol/L, and the etchant together with its waters at 1 mol/L, each in the continuum. That leaves out the coming together of HF and H₃O⁺ from a dilute bath, whose free energy is +21 kJ/mol by ωB97M-V at 1 mol/L, from three waters round each. Its metal has taken up no more water there, so the other levels include any that it then binds.", "cluster": {"centre": "Zn2", "centre's_charge": 1.55, "centre's_neighbours": [{"atoms": "Zn2–O5", "group": "O(Sn), which leaves", "length_ang": 1.94, "bond_order": 0.2, "charge": -1.22, "hydrogen_bonds_accepted": 0}, {"atoms": "Zn2–O1", "group": "OH", "length_ang": 1.889, "bond_order": 0.28, "charge": -1.2, "hydrogen_bonds_accepted": 0, "angle_from_the_leaving_atom": 133}, {"atoms": "Zn2–O3", "group": "OH₂", "length_ang": 2.127, "bond_order": 0.11, "charge": -0.83, "hydrogen_bonds_accepted": 0, "angle_from_the_leaving_atom": 100}, {"atoms": "Zn2–O4", "group": "OH₂", "length_ang": 2.114, "bond_order": 0.1, "charge": -0.83, "hydrogen_bonds_accepted": 0, "angle_from_the_leaving_atom": 101}], "highest_filled_eV": -10.259, "lowest_empty_eV": -0.176}, "etchant_with_its_waters": {"molecules": "HF + H₃O⁺ + 3 H₂O", "highest_filled_eV": -12.274, "imaginary_modes_counted_as_real_per_cm": ["30i"]}}, "mechanism": "binding first: the metal takes a new group, beside its waters or in place of one, and the bond breaks afterwards", "lowest_path_found": [{"point": "the reactants' complex", "molecules": "SnZnH₁₈O₁₁²⁺ + F⁻", "free_energy_at_25_C_kJ_per_mol": {"ωB97M-V": -164.6, "PBE0-D3(BJ)": -135.5, "r²SCAN-D4": -158.0, "LC-ωPBE-D3(BJ)": -151.5, "ωB97M-V in C-PCM": -181.9}, "energy_without_thermal_terms_by_ωB97M-V_kJ_per_mol": -240.6, "centre": "Zn6", "centre's_charge": 1.57, "centre's_neighbours": [{"atoms": "Zn6–O5", "group": "OH(Sn), which leaves", "length_ang": 2.074, "bond_order": 0.13, "charge": -0.96, "hydrogen_bonds_accepted": 0}, {"atoms": "Zn6–O7", "group": "OH₂", "length_ang": 2.142, "bond_order": 0.11, "charge": -0.8, "hydrogen_bonds_accepted": 0, "angle_from_the_leaving_atom": 176}, {"atoms": "Zn6–O8", "group": "OH₂", "length_ang": 2.135, "bond_order": 0.12, "charge": -0.83, "hydrogen_bonds_accepted": 0, "angle_from_the_leaving_atom": 88}, {"atoms": "Zn6–O9", "group": "OH₂", "length_ang": 2.148, "bond_order": 0.12, "charge": -0.85, "hydrogen_bonds_accepted": 0, "angle_from_the_leaving_atom": 94}, {"atoms": "Zn6–O11", "group": "OH₂", "length_ang": 2.148, "bond_order": 0.1, "charge": -0.8, "hydrogen_bonds_accepted": 0, "angle_from_the_leaving_atom": 93}, {"atoms": "Zn6–O14", "group": "OH₂", "length_ang": 2.151, "bond_order": 0.11, "charge": -0.82, "hydrogen_bonds_accepted": 0, "angle_from_the_leaving_atom": 87}], "imaginary_modes_counted_as_real_per_cm": ["56i"]}, {"point": "saddle 1", "what": "Between the two ends of its descents, Zn6–F10 forms.", "unstable_mode_per_cm": "91i", "that_mode_mostly_changes": ["Zn6–F10"], "free_energy_at_25_C_kJ_per_mol": {"ωB97M-V": -153.0, "PBE0-D3(BJ)": -127.7, "r²SCAN-D4": -148.0, "LC-ωPBE-D3(BJ)": -142.5, "ωB97M-V in C-PCM": -165.0}, "energy_without_thermal_terms_by_ωB97M-V_kJ_per_mol": -226.9, "centre": "Zn6", "centre's_charge": 1.57, "centre's_neighbours": [{"atoms": "Zn6–O5", "group": "OH(Sn), which leaves", "length_ang": 1.998, "bond_order": 0.16, "charge": -0.97, "hydrogen_bonds_accepted": 0}, {"atoms": "Zn6–O7", "group": "OH₂", "length_ang": 2.088, "bond_order": 0.13, "charge": -0.84, "hydrogen_bonds_accepted": 0, "angle_from_the_leaving_atom": 94}, {"atoms": "Zn6–O8", "group": "OH₂", "length_ang": 2.14, "bond_order": 0.11, "charge": -0.8, "hydrogen_bonds_accepted": 0, "angle_from_the_leaving_atom": 90}, {"atoms": "Zn6–O9", "group": "OH₂", "length_ang": 2.094, "bond_order": 0.13, "charge": -0.83, "hydrogen_bonds_accepted": 0, "angle_from_the_leaving_atom": 146}, {"atoms": "Zn6–F10", "group": "F", "length_ang": 2.671, "bond_order": 0, "charge": -0.68, "hydrogen_bonds_accepted": 3, "angle_from_the_leaving_atom": 84}, {"atoms": "Zn6–O14", "group": "OH₂", "length_ang": 2.098, "bond_order": 0.12, "charge": -0.81, "hydrogen_bonds_accepted": 0, "angle_from_the_leaving_atom": 110}], "other_imaginary_modes_counted_as_real_per_cm": ["24i"]}, {"point": "intermediate 1", "what": "an intermediate with the bond whole, and a new group other than water on the metal", "molecules": "SnZnH₁₆O₁₀F⁺ + H₂O", "free_energy_at_25_C_kJ_per_mol": {"ωB97M-V": -170.0, "PBE0-D3(BJ)": -140.1, "r²SCAN-D4": -163.9, "LC-ωPBE-D3(BJ)": -154.2, "ωB97M-V in C-PCM": -190.7}, "energy_without_thermal_terms_by_ωB97M-V_kJ_per_mol": -245.1, "centre": "Zn6", "centre's_charge": 1.57, "centre's_neighbours": [{"atoms": "Zn6–O5", "group": "OH(Sn), which leaves", "length_ang": 2.074, "bond_order": 0.13, "charge": -0.96, "hydrogen_bonds_accepted": 0}, {"atoms": "Zn6–O7", "group": "OH₂", "length_ang": 2.171, "bond_order": 0.1, "charge": -0.8, "hydrogen_bonds_accepted": 0, "angle_from_the_leaving_atom": 90}, {"atoms": "Zn6–O9", "group": "OH₂", "length_ang": 2.157, "bond_order": 0.11, "charge": -0.82, "hydrogen_bonds_accepted": 0, "angle_from_the_leaving_atom": 87}, {"atoms": "Zn6–F10", "group": "F", "length_ang": 2.029, "bond_order": 0.12, "charge": -0.76, "hydrogen_bonds_accepted": 1, "angle_from_the_leaving_atom": 89}, {"atoms": "Zn6–O11", "group": "OH₂", "length_ang": 2.159, "bond_order": 0.1, "charge": -0.8, "hydrogen_bonds_accepted": 0, "angle_from_the_leaving_atom": 172}, {"atoms": "Zn6–O14", "group": "OH₂", "length_ang": 2.14, "bond_order": 0.11, "charge": -0.83, "hydrogen_bonds_accepted": 0, "angle_from_the_leaving_atom": 99}], "imaginary_modes_counted_as_real_per_cm": ["67i", "36i"]}, {"point": "saddle 2", "what": "Between the two ends of its descents, H26 moves from O11 to O5.", "unstable_mode_per_cm": "494i", "that_mode_mostly_changes": ["O11–H26", "O5–H26"], "free_energy_at_25_C_kJ_per_mol": {"ωB97M-V": -124.7, "PBE0-D3(BJ)": -110.1, "r²SCAN-D4": -125.7, "LC-ωPBE-D3(BJ)": -116.0, "ωB97M-V in C-PCM": -136.3}, "energy_without_thermal_terms_by_ωB97M-V_kJ_per_mol": -192.7, "centre": "Zn6", "centre's_charge": 1.57, "centre's_neighbours": [{"atoms": "Zn6–O5", "group": "OH₂(Sn), which leaves", "length_ang": 2.327, "bond_order": 0.07, "charge": -0.79, "hydrogen_bonds_accepted": 0}, {"atoms": "Zn6–O7", "group": "OH₂", "length_ang": 2.147, "bond_order": 0.1, "charge": -0.8, "hydrogen_bonds_accepted": 0, "angle_from_the_leaving_atom": 175}, {"atoms": "Zn6–O8", "group": "OH₂", "length_ang": 2.108, "bond_order": 0.12, "charge": -0.83, "hydrogen_bonds_accepted": 0, "angle_from_the_leaving_atom": 89}, {"atoms": "Zn6–O9", "group": "OH₂", "length_ang": 2.098, "bond_order": 0.12, "charge": -0.83, "hydrogen_bonds_accepted": 0, "angle_from_the_leaving_atom": 88}, {"atoms": "Zn6–F10", "group": "F", "length_ang": 1.984, "bond_order": 0.15, "charge": -0.8, "hydrogen_bonds_accepted": 1, "angle_from_the_leaving_atom": 91}, {"atoms": "Zn6–O13", "group": "OH₂", "length_ang": 2.152, "bond_order": 0.1, "charge": -0.8, "hydrogen_bonds_accepted": 0, "angle_from_the_leaving_atom": 81}], "other_changing_bonds": [{"atoms": "O5–H26", "length_ang": 1.171, "bond_order": 0.46}, {"atoms": "O11–H26", "length_ang": 1.254, "bond_order": 0.38}]}, {"point": "intermediate 2", "what": "an intermediate with the bond whole, and a new group other than water on the metal", "molecules": "SnZnH₁₆O₁₀F⁺ + H₂O", "free_energy_at_25_C_kJ_per_mol": {"ωB97M-V": -143.3, "PBE0-D3(BJ)": -116.5, "r²SCAN-D4": -137.9, "LC-ωPBE-D3(BJ)": -127.6, "ωB97M-V in C-PCM": -154.4}, "energy_without_thermal_terms_by_ωB97M-V_kJ_per_mol": -214.7, "centre": "Zn6", "centre's_charge": 1.58, "centre's_neighbours": [{"atoms": "Zn6–O5", "group": "OH₂(Sn), which leaves", "length_ang": 2.292, "bond_order": 0.07, "charge": -0.73, "hydrogen_bonds_accepted": 0}, {"atoms": "Zn6–O7", "group": "OH₂", "length_ang": 2.132, "bond_order": 0.11, "charge": -0.8, "hydrogen_bonds_accepted": 0, "angle_from_the_leaving_atom": 88}, {"atoms": "Zn6–O8", "group": "OH₂", "length_ang": 2.16, "bond_order": 0.11, "charge": -0.81, "hydrogen_bonds_accepted": 0, "angle_from_the_leaving_atom": 85}, {"atoms": "Zn6–O9", "group": "OH₂", "length_ang": 2.076, "bond_order": 0.13, "charge": -0.84, "hydrogen_bonds_accepted": 0, "angle_from_the_leaving_atom": 92}, {"atoms": "Zn6–F10", "group": "F", "length_ang": 1.986, "bond_order": 0.14, "charge": -0.77, "hydrogen_bonds_accepted": 1, "angle_from_the_leaving_atom": 86}, {"atoms": "Zn6–O13", "group": "OH₂", "length_ang": 2.128, "bond_order": 0.11, "charge": -0.81, "hydrogen_bonds_accepted": 0, "angle_from_the_leaving_atom": 174}], "imaginary_modes_counted_as_real_per_cm": ["20i"]}, {"point": "saddle 3", "what": "Between the two ends of its descents, Zn6–O5 breaks.", "unstable_mode_per_cm": "104i", "that_mode_mostly_changes": ["O5–Zn6"], "free_energy_at_25_C_kJ_per_mol": {"ωB97M-V": -135.9, "PBE0-D3(BJ)": -110.1, "r²SCAN-D4": -128.5, "LC-ωPBE-D3(BJ)": -124.4, "ωB97M-V in C-PCM": -153.1}, "energy_without_thermal_terms_by_ωB97M-V_kJ_per_mol": -203.6, "centre": "Zn6", "centre's_charge": 1.58, "centre's_neighbours": [{"atoms": "Zn6–O5", "group": "OH₂(Sn), which leaves", "length_ang": 2.862, "bond_order": 0, "charge": -0.73, "hydrogen_bonds_accepted": 0}, {"atoms": "Zn6–O7", "group": "OH₂", "length_ang": 2.068, "bond_order": 0.14, "charge": -0.84, "hydrogen_bonds_accepted": 0, "angle_from_the_leaving_atom": 86}, {"atoms": "Zn6–O8", "group": "OH₂", "length_ang": 2.071, "bond_order": 0.14, "charge": -0.84, "hydrogen_bonds_accepted": 0, "angle_from_the_leaving_atom": 81}, {"atoms": "Zn6–O9", "group": "OH₂", "length_ang": 2.091, "bond_order": 0.12, "charge": -0.81, "hydrogen_bonds_accepted": 0, "angle_from_the_leaving_atom": 172}, {"atoms": "Zn6–F10", "group": "F", "length_ang": 1.958, "bond_order": 0.16, "charge": -0.8, "hydrogen_bonds_accepted": 1, "angle_from_the_leaving_atom": 86}, {"atoms": "Zn6–O14", "group": "OH₂", "length_ang": 2.151, "bond_order": 0.1, "charge": -0.78, "hydrogen_bonds_accepted": 1, "angle_from_the_leaving_atom": 66}]}, {"point": "the products' complex", "molecules": "SnH₈O₆ + ZnH₁₀O₅F⁺", "free_energy_at_25_C_kJ_per_mol": {"ωB97M-V": -155.4, "PBE0-D3(BJ)": -122.9, "r²SCAN-D4": -147.1, "LC-ωPBE-D3(BJ)": -137.9, "ωB97M-V in C-PCM": -165.6}, "energy_without_thermal_terms_by_ωB97M-V_kJ_per_mol": -228.3, "centre": "Zn6", "centre's_charge": 1.57, "centre's_neighbours": [{"atoms": "Zn6–O5", "group": "OH₂(Sn), which leaves", "length_ang": 3.825, "bond_order": 0, "charge": -0.72, "hydrogen_bonds_accepted": 0}, {"atoms": "Zn6–O7", "group": "OH₂", "length_ang": 2.143, "bond_order": 0.11, "charge": -0.8, "hydrogen_bonds_accepted": 0}, {"atoms": "Zn6–O8", "group": "OH₂", "length_ang": 2.128, "bond_order": 0.12, "charge": -0.82, "hydrogen_bonds_accepted": 0}, {"atoms": "Zn6–O9", "group": "OH₂", "length_ang": 2.129, "bond_order": 0.12, "charge": -0.82, "hydrogen_bonds_accepted": 0}, {"atoms": "Zn6–F10", "group": "F", "length_ang": 2.023, "bond_order": 0.12, "charge": -0.73, "hydrogen_bonds_accepted": 2}, {"atoms": "Zn6–O11", "group": "OH₂", "length_ang": 2.14, "bond_order": 0.11, "charge": -0.8, "hydrogen_bonds_accepted": 0}, {"atoms": "Zn6–O13", "group": "OH₂", "length_ang": 2.151, "bond_order": 0.1, "charge": -0.8, "hydrogen_bonds_accepted": 0}]}], "barrier": {"at_25_C_kJ_per_mol": {"ωB97M-V": 45.3, "PBE0-D3(BJ)": 30.0, "r²SCAN-D4": 38.2, "LC-ωPBE-D3(BJ)": 38.2, "ωB97M-V in C-PCM": 54.4}, "range_over_the_methods_kJ_per_mol": 24.4, "that_range_as_percent_of_ωB97M-V's_barrier": 54, "by_ωB97M-V_it_runs": "from intermediate 1 to saddle 2", "its_parts_by_ωB97M-V_kJ_per_mol": {"energy_in_a_vacuum": 59.0, "the_continuum": -6.5, "zero_point_energy": -7.8, "thermal_enthalpy": -2.2, "minus_T_times_entropy": 2.9}, "the_same_rise_by_the_structures'_B3LYP-D4_kJ_per_mol": 29.0}, "rates": [{"celsius": 25, "barrier_by_ωB97M-V_kJ_per_mol": 45.3, "log10_of_the_rate_per_second_with_1_mol_per_L_of_etchant_with_its_parts_together": {"ωB97M-V": 4.9, "PBE0-D3(BJ)": 7.5, "r²SCAN-D4": 6.1, "LC-ωPBE-D3(BJ)": 6.1, "ωB97M-V in C-PCM": 3.3}}, {"celsius": 80, "barrier_by_ωB97M-V_kJ_per_mol": 46.2, "log10_of_the_rate_per_second_with_1_mol_per_L_of_etchant_with_its_parts_together": {"ωB97M-V": 6.0, "PBE0-D3(BJ)": 8.3, "r²SCAN-D4": 7.1, "LC-ωPBE-D3(BJ)": 7.1, "ωB97M-V in C-PCM": 4.7}}], "other_minima": [{"point": "intermediate 3", "what": "an intermediate with the bond whole, and a new group other than water on the metal", "molecules": "SnZnH₁₆O₁₀F⁺ + H₂O", "free_energy_at_25_C_kJ_per_mol": {"ωB97M-V": -147.5, "PBE0-D3(BJ)": -120.2, "r²SCAN-D4": -144.3, "LC-ωPBE-D3(BJ)": -132.6, "ωB97M-V in C-PCM": -162.0}, "energy_without_thermal_terms_by_ωB97M-V_kJ_per_mol": -218.8, "centre": "Zn6", "centre's_charge": 1.57, "centre's_neighbours": [{"atoms": "Zn6–O5", "group": "OH(Sn), which leaves", "length_ang": 2.04, "bond_order": 0.14, "charge": -0.97, "hydrogen_bonds_accepted": 0}, {"atoms": "Zn6–O7", "group": "OH₂", "length_ang": 2.143, "bond_order": 0.11, "charge": -0.8, "hydrogen_bonds_accepted": 0, "angle_from_the_leaving_atom": 90}, {"atoms": "Zn6–O8", "group": "OH₂", "length_ang": 2.111, "bond_order": 0.12, "charge": -0.84, "hydrogen_bonds_accepted": 0, "angle_from_the_leaving_atom": 88}, {"atoms": "Zn6–O9", "group": "OH₂", "length_ang": 2.12, "bond_order": 0.12, "charge": -0.83, "hydrogen_bonds_accepted": 0, "angle_from_the_leaving_atom": 99}, {"atoms": "Zn6–F10", "group": "FH", "length_ang": 2.215, "bond_order": 0.07, "charge": -0.6, "hydrogen_bonds_accepted": 0, "angle_from_the_leaving_atom": 87}, {"atoms": "Zn6–O11", "group": "OH₂", "length_ang": 2.129, "bond_order": 0.11, "charge": -0.8, "hydrogen_bonds_accepted": 0, "angle_from_the_leaving_atom": 173}]}], "ways_into_side_wells": [{"from": "intermediate 2", "to": "intermediate 3", "point": "saddle 4", "what": "Between the two ends of its descents, H25 moves from O11 to F10 and H26 moves from O5 to O11.", "unstable_mode_per_cm": "454i", "that_mode_mostly_changes": ["O5–H26", "O11–H26"], "free_energy_at_25_C_kJ_per_mol": {"ωB97M-V": -134.3, "PBE0-D3(BJ)": -111.5, "r²SCAN-D4": -136.4, "LC-ωPBE-D3(BJ)": -123.5, "ωB97M-V in C-PCM": -149.2}, "energy_without_thermal_terms_by_ωB97M-V_kJ_per_mol": -197.3, "centre": "Zn6", "centre's_charge": 1.57, "centre's_neighbours": [{"atoms": "Zn6–O5", "group": "OH(Sn), which leaves", "length_ang": 2.262, "bond_order": 0.09, "charge": -0.83, "hydrogen_bonds_accepted": 1}, {"atoms": "Zn6–O7", "group": "OH₂", "length_ang": 2.16, "bond_order": 0.1, "charge": -0.8, "hydrogen_bonds_accepted": 0, "angle_from_the_leaving_atom": 177}, {"atoms": "Zn6–O9", "group": "OH₂", "length_ang": 2.091, "bond_order": 0.12, "charge": -0.84, "hydrogen_bonds_accepted": 0, "angle_from_the_leaving_atom": 90}, {"atoms": "Zn6–F10", "group": "F", "length_ang": 2.021, "bond_order": 0.13, "charge": -0.76, "hydrogen_bonds_accepted": 1, "angle_from_the_leaving_atom": 92}, {"atoms": "Zn6–O13", "group": "OH₂", "length_ang": 2.156, "bond_order": 0.11, "charge": -0.8, "hydrogen_bonds_accepted": 0, "angle_from_the_leaving_atom": 86}, {"atoms": "Zn6–O14", "group": "OH₂", "length_ang": 2.094, "bond_order": 0.13, "charge": -0.84, "hydrogen_bonds_accepted": 0, "angle_from_the_leaving_atom": 90}], "other_changing_bonds": [{"atoms": "O5–H26", "length_ang": 1.273, "bond_order": 0.36}, {"atoms": "F10–H25", "length_ang": 1.429, "bond_order": 0.2}, {"atoms": "O11–H25", "length_ang": 1.038, "bond_order": 0.63}, {"atoms": "O11–H26", "length_ang": 1.156, "bond_order": 0.47}]}], "net_reaction": {"about": "That bond's reaction with the neutral reagent, between separate molecules in the continuum with no explicit water, each at 1 mol/L but for water, which is pure. Against eight measured equilibria, ωB97M-V's net reactions are 28 kJ/mol (109%) too favourable for the four in which HF replaces a borate's OH, and 6 (47%) off on average for the rest. Against the NBS tables (Wagman et al., J. Phys. Chem. Ref. Data 11, Suppl. 2, 1982), ωB97M-V in SMD hydrates a lone HF 14 kJ/mol (43%) too weakly, and a water 4 kJ/mol (16%) too strongly, which by itself makes the side with HF too high.", "smiles": "F + [OH][Zn](<-[OH2])(<-[OH2])[O][Sn]([OH])([OH])[OH] >> [OH][Sn]([OH])([OH])[OH] + [OH][Zn](<-[OH2])(<-[OH2])[F]", "free_energy_at_25_C_kJ_per_mol": {"ωB97M-V": -55.0, "PBE0-D3(BJ)": -50.2, "r²SCAN-D4": -49.7, "LC-ωPBE-D3(BJ)": -56.8, "CCSD(T)": -50.6, "ωB97M-V in C-PCM": -45.5}, "energy_without_thermal_terms_by_ωB97M-V_kJ_per_mol": -18.6}, "other_saddles_or_held_points": {"about": "These are the structures' own B3LYP-D4 energies, with no thermal terms, above the reactants' complex. None is on the paths above.", "list": [{"between": ["intermediate 3", "intermediate 1"], "is_a_saddle": true, "energy_kJ_per_mol": 37.8, "changing_bonds_ang": ["Zn–F 2.14", "F–H 1.11", "O–H 1.25"]}, {"between": ["the reactants' complex", "intermediate 3"], "is_a_saddle": true, "energy_kJ_per_mol": 39.2, "changing_bonds_ang": ["Zn–F 2.74"]}, {"between": ["intermediate 2", "a side reaction's product"], "is_a_saddle": true, "energy_kJ_per_mol": 55.4, "changing_bonds_ang": ["Sn–O 3.34"]}]}, "starts_in_the_search": 10373, "series": ["Zn(OH)(H₂O)₂ bound to a metal through O, in which what changes is the group that leaves", "Zn(OH)(H₂O)₂–OSn(OH)₃ with each etchant"], "structures_ang": {"the separate cluster": ["O 1.098 -1.063 3.352", "Zn 0.649 -0.524 1.598", "O 0.234 1.559 1.479", "O -1.304 -1.234 1.210", "O 1.498 -0.805 -0.123", "Sn 0.524 -0.113 -1.642", "O 1.264 -0.214 -3.478", "O -1.283 -0.991 -1.502", "O 0.291 1.840 -1.240", "H 2.000 -0.791 3.575", "H 0.158 1.841 0.530", "H -0.598 1.819 1.905", "H -2.008 -0.744 1.663", "H -1.501 -1.165 0.239", "H 1.357 -1.136 -3.773", "H -1.971 -0.546 -2.026", "H -0.407 2.266 -1.766"], "the reactants' complex": ["O -2.534 -1.272 -0.188", "Sn -1.074 -1.228 1.419", "O -2.538 -1.356 2.808", "O -0.803 -3.235 1.412", "O 0.385 -0.899 -0.004", "Zn 1.020 0.830 -0.958", "O 1.779 2.618 -1.861", "O 0.484 -0.100 -2.804", "O -0.914 1.763 -0.882", "F -2.050 -0.142 -2.304", "O 3.033 0.110 -1.162", "O -1.065 0.812 1.635", "O 0.543 -1.143 3.023", "O 1.410 1.620 1.004", "H -2.327 -0.794 -1.096", "H -2.766 -2.283 2.982", "H 1.153 -0.389 2.931", "H 2.440 2.474 -2.557", "H 0.663 0.441 -3.589", "H -0.511 -0.191 -2.751", "H -1.482 1.178 -1.443", "H -1.191 1.565 0.047", "H 1.090 3.170 -2.266", "H 3.585 0.300 -0.385", "H -3.434 -1.023 0.080", "H 3.088 -0.852 -1.280", "H -1.633 1.104 2.364", "H 1.103 -1.938 3.068", "H -0.065 -3.498 0.840", "H 0.544 1.455 1.464", "H 0.529 -1.678 -0.563", "H 1.540 2.581 1.015"], "saddle 1": ["O 2.772 -2.811 0.676", "Sn 1.375 -1.365 0.908", "O 2.608 0.275 0.954", "O -0.144 -2.887 0.376", "O -0.289 -0.118 0.923", "Zn -0.735 1.562 -0.064", "O 1.266 2.098 -0.332", "O -2.817 1.080 0.049", "O -1.240 2.414 -1.908", "F -0.615 -0.019 -2.214", "O -1.966 -2.023 -1.254", "O 1.135 -1.705 2.886", "O 1.424 -1.056 -1.276", "O -1.027 3.130 1.299", "H 3.120 -2.821 -0.229", "H 2.845 0.507 1.866", "H 0.253 -3.700 0.021", "H 1.475 3.005 -0.061", "H -3.116 0.727 0.903", "H -3.410 1.824 -0.145", "H -0.595 3.070 -2.218", "H -1.032 1.572 -2.393", "H 1.867 1.486 0.203", "H -2.170 -2.643 -1.971", "H -1.522 -1.244 -1.688", "H -0.864 -2.591 -0.285", "H 1.741 -2.400 3.190", "H 2.200 -0.552 -1.571", "H 0.596 -0.602 -1.688", "H -0.269 3.322 1.877", "H -1.076 -0.564 1.273", "H -1.790 3.027 1.892"], "intermediate 1": ["O -2.517 -0.680 -0.795", "Sn -1.275 -1.501 0.794", "O -2.848 -1.941 1.981", "O -1.249 -3.374 0.025", "O 0.277 -0.880 -0.429", "Zn 0.545 0.956 -1.355", "O 1.688 0.007 -2.938", "O 1.530 0.275 2.348", "O 2.310 1.171 -0.134", "F -1.199 0.680 -2.353", "O 1.106 2.758 -2.403", "O -1.110 0.316 1.757", "O 0.287 -2.154 2.292", "O -0.498 2.198 0.042", "H -3.286 -0.174 -0.484", "H -3.186 -2.828 1.782", "H 0.949 -1.429 2.440", "H 2.627 0.252 -2.940", "H 0.569 0.510 2.280", "H 1.859 0.698 3.156", "H 2.623 2.087 -0.080", "H 2.113 0.899 0.798", "H 1.679 -0.962 -2.865", "H 0.979 2.713 -3.365", "H -2.002 -0.083 -1.480", "H 0.615 3.546 -2.117", "H -1.793 0.437 2.435", "H 0.787 -2.948 2.033", "H -0.584 -3.440 -0.678", "H -0.824 1.569 0.752", "H 1.124 -1.243 -0.130", "H -1.297 2.563 -0.368"], "saddle 2": ["O 2.082 -0.053 0.740", "Sn 1.011 -1.664 1.336", "O 2.147 -2.166 2.931", "O -0.610 -1.324 2.474", "O -0.351 -1.016 -0.255", "Zn -1.353 1.081 -0.363", "O -2.432 2.937 -0.372", "O 0.508 1.972 0.064", "O -1.779 0.910 1.684", "F -1.061 1.162 -2.324", "O 0.492 -0.828 -2.509", "O 1.334 -3.360 0.337", "O -3.105 -0.129 -0.677", "O 2.995 -0.179 -1.842", "H 2.795 0.139 1.372", "H 2.994 -2.547 2.650", "H -0.420 -1.454 3.417", "H -2.207 3.515 -1.119", "H 0.887 2.394 -0.723", "H 1.164 1.270 0.335", "H -1.358 0.088 2.071", "H -1.428 1.653 2.200", "H -2.310 3.485 0.421", "H 1.444 -0.546 -2.399", "H -0.044 0.011 -2.654", "H 0.098 -1.025 -1.336", "H 0.918 -3.343 -0.540", "H -3.478 -0.062 -1.571", "H -3.843 0.062 -0.074", "H 3.293 0.706 -2.104", "H -1.136 -1.590 -0.283", "H 2.752 -0.100 -0.886"], "intermediate 2": ["O 1.146 1.702 1.150", "Sn 2.294 0.386 0.097", "O 4.040 0.755 1.052", "O 2.871 -1.192 -1.041", "O 0.206 -0.366 -0.680", "Zn -1.699 -0.600 0.574", "O -2.127 -2.353 -0.563", "O -2.640 0.502 -1.028", "O -1.334 1.177 1.583", "F -0.581 -1.653 1.833", "O 1.811 -1.020 1.730", "O 2.249 1.708 -1.469", "O -3.583 -0.801 1.542", "O -0.304 1.597 -2.337", "H 1.587 1.936 1.982", "H 4.644 1.260 0.485", "H 3.666 -1.600 -0.664", "H -1.437 -3.035 -0.513", "H -2.008 1.084 -1.497", "H -3.351 1.084 -0.716", "H -0.360 1.426 1.435", "H -1.854 1.915 1.230", "H -2.264 -2.193 -1.511", "H 0.820 -1.300 1.783", "H 2.330 -1.841 1.697", "H -0.048 0.254 -1.431", "H 0.643 1.834 -2.129", "H -3.579 -0.549 2.480", "H -3.959 -1.696 1.517", "H -0.332 1.438 -3.293", "H 0.364 -1.234 -1.094", "H 2.791 1.376 -2.203"], "saddle 3": ["O 0.236 -3.380 0.722", "Sn 0.983 -1.579 1.274", "O 2.035 -2.203 2.895", "O 1.850 0.264 1.173", "O 0.076 -0.886 -0.581", "Zn -1.250 1.650 -0.597", "O -1.796 1.221 1.351", "O 0.623 2.253 0.049", "O -2.467 3.349 -0.638", "F -0.755 1.739 -2.490", "O 1.178 0.042 -2.716", "O -0.646 -0.898 2.304", "O 2.726 -2.131 -0.108", "O -2.514 -0.019 -1.093", "H 0.404 -4.028 1.424", "H 2.879 -2.604 2.633", "H 2.372 0.452 1.968", "H -1.353 0.389 1.729", "H 1.185 2.533 -0.690", "H 1.122 1.499 0.507", "H -2.538 3.849 0.192", "H -2.242 4.003 -1.320", "H -1.565 1.939 1.960", "H 1.091 -0.496 -3.517", "H 0.461 0.735 -2.770", "H 0.578 -0.642 -1.429", "H -1.299 -1.602 2.442", "H 2.505 -2.795 -0.784", "H 3.110 -1.375 -0.586", "H -2.866 -0.025 -1.998", "H -0.854 -1.085 -0.799", "H -3.272 -0.170 -0.505"], "the products' complex": ["O 3.353 -1.220 -2.116", "Sn 2.552 0.334 -1.091", "O 2.867 1.925 -2.312", "O 0.658 -0.091 -1.788", "O 1.930 -1.115 0.535", "Zn -1.788 -0.263 0.808", "O -2.798 1.246 1.948", "O -0.962 -1.743 -0.478", "O -1.413 1.191 -0.702", "F -0.005 0.129 1.678", "O -2.216 -1.681 2.352", "O 4.207 0.649 0.031", "O -3.727 -0.744 0.010", "O 1.473 1.738 0.324", "H 4.322 -1.181 -2.093", "H 2.154 2.008 -2.965", "H 0.664 -0.215 -2.751", "H -2.904 1.020 2.887", "H -0.486 -2.436 0.004", "H -0.272 -1.267 -1.022", "H -2.146 1.280 -1.330", "H -0.638 0.847 -1.229", "H -2.342 2.104 1.942", "H -1.430 -2.087 2.753", "H -2.774 -2.424 2.070", "H 1.158 -0.765 1.072", "H 0.949 2.399 -0.158", "H -3.701 -1.142 -0.875", "H -4.325 0.018 -0.067", "H 0.826 1.245 0.911", "H 2.655 -1.262 1.165", "H 4.158 1.505 0.484"], "intermediate 3": ["O 1.626 -0.137 2.074", "Sn 0.406 -1.578 1.257", "O 1.522 -3.239 1.644", "O -0.896 -1.812 2.807", "O -0.809 -0.043 0.540", "Zn -0.264 1.703 -0.364", "O -2.140 2.586 0.176", "O 0.723 2.236 1.424", "O 1.578 1.071 -1.203", "F -1.205 0.910 -2.206", "O 0.037 3.553 -1.374", "O 1.338 -1.473 -0.603", "O -1.064 -2.955 0.068", "O -0.581 -1.381 -2.350", "H 1.756 -0.280 3.025", "H 1.359 -3.565 2.543", "H -1.235 -2.624 -0.836", "H -2.667 2.926 -0.566", "H 1.465 2.846 1.289", "H 1.128 1.372 1.756", "H 1.636 0.086 -1.030", "H 1.612 1.171 -2.167", "H -2.724 1.965 0.641", "H -0.283 4.334 -0.895", "H -0.935 -0.115 -2.307", "H 0.966 3.744 -1.587", "H 2.063 -2.111 -0.691", "H -1.934 -3.035 0.495", "H -0.720 -2.635 3.289", "H -0.366 -1.673 -3.250", "H -1.647 -0.380 0.191", "H 0.258 -1.470 -1.788"], "saddle 4": ["O 0.259 -0.675 2.311", "Sn 1.147 -1.594 0.711", "O 2.457 -0.056 0.361", "O 2.334 -2.834 1.805", "O -0.377 -0.561 -0.428", "Zn -0.781 1.665 -0.406", "O -1.237 3.774 -0.312", "O -0.641 -3.050 0.984", "O -0.660 1.671 1.681", "F -1.032 1.711 -2.412", "O -0.281 -0.563 -2.840", "O 1.471 -2.645 -0.991", "O -2.862 1.145 -0.193", "O 1.269 2.036 -0.610", "H 0.813 -0.728 3.106", "H 1.789 1.237 -0.268", "H 2.394 -2.544 2.729", "H -1.484 4.139 -1.177", "H -0.505 -3.915 0.562", "H -0.866 -3.236 1.912", "H -0.276 0.792 1.999", "H -0.063 2.359 2.011", "H -1.982 3.987 0.274", "H 0.630 -0.610 -3.175", "H -0.575 0.432 -2.855", "H -0.265 -0.687 -1.690", "H 2.134 -3.335 -0.833", "H -3.068 0.648 0.616", "H -3.217 0.608 -0.920", "H 1.518 2.138 -1.542", "H -1.239 -0.957 -0.213", "H 3.194 -0.350 -0.197"]}, "run_times": ["search by a learned potential (OrbMol-v2) plus a model of solvation (32 atoms): 855 s on 32 vCPUs (AMD EPYC).", "convergence of saddles, with the descents to their ends, by B3LYP-D4 in C-PCM water, in PySCF, 13 runs (32 atoms): 665 to 4,924 s each on 16 vCPUs (AMD EPYC, Intel Xeon).", "relaxation of the lowest candidates by B3LYP-D4 in C-PCM water, in PySCF, 13 runs (32 atoms): 85 to 944 s each on 16 vCPUs (AMD EPYC, Intel Xeon).", "search by a learned potential (OrbMol-v2) plus a model of solvation, 5 runs (15 to 32 atoms): 225 to 2,912 s each on 16 vCPUs (AMD EPYC, Intel Xeon).", "vibrations by B3LYP-D4 in C-PCM water, in PySCF, 15 runs (32 atoms): 1,162 to 1,691 s each on 32 vCPUs (AMD EPYC, Intel Xeon).", "def2-TZVPD single points in PySCF, in four functionals in SMD water, and in ωB97M-V also in C-PCM and a vacuum, 25 runs (32 atoms): 762 to 1,525 s each on 8 vCPUs (AMD EPYC, Intel Xeon).", "relaxation of the lowest candidates by B3LYP-D4 in C-PCM water, in PySCF (17 atoms): 304 s on 8 vCPUs (AMD EPYC).", "vibrations by B3LYP-D4 in C-PCM water, in PySCF (17 atoms): 449 s on 16 vCPUs (AMD EPYC).", "relaxation of the lowest candidates by B3LYP-D4 in C-PCM water, in PySCF, 8 runs (2 to 15 atoms): 12 to 272 s each on 4 vCPUs (AMD EPYC, Intel Xeon).", "vibrations by B3LYP-D4 in C-PCM water, in PySCF, 4 runs (2 to 15 atoms): 7 to 311 s each on 4 vCPUs (AMD EPYC, Intel Xeon).", "search by a learned potential (OrbMol-v2) plus a model of solvation, 3 runs (2 to 10 atoms): 11 to 288 s each on 4 vCPUs (AMD EPYC).", "def2-TZVPD single points in PySCF, in four functionals in SMD water, and in ωB97M-V also in C-PCM and a vacuum, 5 runs (2 to 17 atoms): 11 to 752 s each on 4 vCPUs (AMD EPYC)."]}